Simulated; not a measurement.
{"film": "amorphous In–Ga–Zn oxide (In:Ga:Zn = 4:1:1)", "defect": "an added H₂ molecule", "series": "H₂ molecules in amorphous In–Ga–Zn oxide (In:Ga:Zn = 4:1:1), from site to site", "method": "Plane-wave PAW DFT in our DFT code, at the one k-point (¼, ¼, ¼) and at the film's own fixed lattice. r²SCAN found the structures, with the middle of a smooth cutoff at 330 eV in the searches and then at 540 eV. HSE06, DD-PBE0 and HISS are single points at those structures, at 510 eV. DD-PBE0 has 1/ε∞ = 0.257 of exact exchange, by the film's calculated ε∞, and HISS is a double range-separated hybrid. An even number of electrons was relaxed without spin, and then tested for a lower magnetic state in r²SCAN, but in the hybrids only at saddles with a narrow gap. \"HSE06, relaxed\" is no single point, but has each structure converged again in HSE06. At each charge DFT relaxed starting structures about the site, and for a full shell that stayed there a learned potential proposed more. The lowest form at the site was taken, which needn't be the lowest in the cell. Where hops were searched, it then settled, step by step, into any lower minimum that it reaches with its electrons kept, either over less than 0.2 eV or, if that minimum is no hop away, by a way no higher than its lowest hop. Values are for the settled form unless they say otherwise. Only intact H₂ was searched, and a split pair may lie lower. Its turning is treated as a harmonic vibration, which is crude in a wide void. A formation energy has the Fermi level at the conduction edge, counts O from ½O₂ and H from ½H₂ at rest, and has Kumagai and Oba's correction for a charge's images. A level (q/q′) is the Fermi level at which those charges tie. Levels are counted from the same method's conduction edge in the perfect cell, with its atoms at rest, so a negative one is in the gap and a positive one in the band. That edge is at Γ, from a 2×2×2 mesh. Electrons that spread over more than a quarter of the atoms are the band's, and give no value. Atoms' shares and charges, lengths and harmonic wavenumbers are r²SCAN's. A free energy adds the ideal gas and three modes for each atom that comes or goes, and no other change in the film's vibrations or edges. To see whether the glass itself had relaxed, each full shell's form was undone, with any missing O put back in the best of up to 25 holes. A form one hop away wasn't, and may include such a gain. It's the end of one of the lowest few hops, and others may end lower. In, Ga and Zn count as bonded to O within 2.65, 2.35 and 2.5 Å, and to H within 2.45, 2.2 and 2.25. A bond to O is broken or made if it passes that by 0.15 Å on both sides. Coordinates are in Å from the O, the vacant site, the H or the middle of two H.", "film's_making": "The film is modelled by 7 cubic, periodic and stoichiometric cells of 174 atoms, with no surface and no hydrogen of their own. A learned potential cooled each from a melt, at 10 K/ps from 1,900 to 700 K, at no pressure. 1 more of this film's cells was dropped for beginning to crystallise. r²SCAN relaxed the cells to zero pressure, though a cube keeps a shear stress of about 1 GPa, and aged them: it put a vacancy (neutral, and +2) or a proton at each O, or a hydride beside each metal atom, relaxed, undid that and relaxed again, and kept any form that was over 0.04 eV lower with no O–O or metal–metal bond. A wider search can still find lower ones. A sputtered or ALD film isn't made so, and its structure may differ.", "known_errors": "At 34 sites r²SCAN's search was repeated with twice the effort and another seed. Of their 60 forms, 49 kept their energy within 0.05 eV. Seven came out lower, by up to 0.4 eV (about 30% of r²SCAN's gap), and four higher, by up to 0.75. Forms in five compositions were relaxed again in cells eight times as large, in r²SCAN at the lower cutoff and with no new search. Some bare vacancies then gave their electrons to the band, and fell by 0.4 to 1.5 eV (30% of r²SCAN's gap or more), so the small cell can hold forms that a film wouldn't. They were all three neutral ones whose filled level lay within 0.3 eV of the conduction edge, three of 13 from there to 0.7, and seven of nine at +1 within 0.6, but none of 13 deeper forms. With electrons kept at the defect, 39 levels moved by 0.05 eV (root mean square; 4% of that gap), and 81 formation energies by 0.06, but 20 others, in which more than five atoms move over 0.5 Å, by 0.18 (15%). At the same structures, 16 r²SCAN levels differed in VASP by 0.04 eV, and 40 formation energies by 0.07 (root mean squares; 3 and 5% of the gap). From each method's conduction edge, 29 levels lay on average 0.57 eV higher in r²SCAN than in the RPA with G₀W₀'s edge, and 0.40 higher in HSE06 (19 and 14% of G₀W₀'s gap). DD-PBE0's and HISS's differed from the RPA's by 2 and 5% of it (root mean squares), though their gaps are 17% wider.", "lab_check": "We found no measured energy of H₂ in such a film, so that is unchecked. In crystalline ZnO, r²SCAN's harmonic H–H stretch was 1.4% under the one that measured lines imply.", "cell": {"atoms": "In48 Ga12 Zn12 O102", "side_Å": 13.18, "film's_density_g/cm³": 6.37}, "site": "cell 3, site 86, an O that was chosen beside its cell's widest void", "cell's_gap_eV": {"r²SCAN": 1.34, "HSE06": 2.36, "DD-PBE0": 3.12, "HISS": 3.26, "HSE06, relaxed": 2.43}, "charges": [{"charge": "0", "starting_structures": "33, of which 6 went to another place or bonding", "hydrogen_is": "H₂", "hydrogen": [{"nearest_O_Å": 2.147, "other_H_Å": 0.747, "Bader_charge_e": 0.05}, {"nearest_O_Å": 2.213, "other_H_Å": 0.747, "Bader_charge_e": -0.07}], "from_the_chosen_site_Å": 2.61, "film's_change": {"furthest_move": "O by 0.25 Å"}, "atoms_within_3.5_Å_xyz": "H 0.02 0.28 0.24; H -0.02 -0.28 -0.24; O 0.19 1.50 2.00; O -0.10 -2.44 -0.72; O -1.71 2.01 -0.01; Zn 1.61 -2.16 0.34; O 2.15 1.54 -0.66; O -2.73 -0.87 0.61; O 0.29 -0.46 -2.91; In -1.53 -2.58 0.75; O 2.13 -1.06 2.06; In 2.31 0.01 -2.26; Ga -0.52 -2.03 -2.46; Ga -3.00 0.94 0.72; In 0.57 -0.12 3.19; O 3.09 -1.25 -0.63; In 1.73 2.70 1.12; O -0.62 -2.18 2.62", "H's_wavenumbers_cm⁻¹": [4292, 605, 484, 437, 367, 275], "formation_energy_eV": {"r²SCAN": 0.25, "HSE06": 0.36, "DD-PBE0": 0.35, "HISS": 0.31, "HSE06, relaxed": 0.36}, "to_add_for_a_free_energy_eV": {"for its H, against 0.05 bar of H₂": {"100 °C": 0.6, "250 °C": 0.81, "400 °C": 1.02}}}], "note_on_the_runs": "A run of rough relaxations has up to four, with the time of all and the steps of the longest.", "run_times": ["rough r²SCAN relaxations of a search, in our DFT code, 11 runs (174 to 176 atoms): 43 to 594 s each on 8 vCPUs (AMD EPYC).", "relaxations with a learned potential, and not DFT (176 atoms): 6 s on one shared H100.", "r²SCAN relaxation and single point, in our DFT code, 2 runs (174 to 176 atoms): 209 to 315 s each on 8 vCPUs (AMD EPYC).", "single points in HSE06, DD-PBE0, HISS, with the search for lower states, in our DFT code, 2 runs (174 to 176 atoms): 42 to 44 s each on one H200.", "HSE06 relaxation and single point, in our DFT code, 2 runs (174 to 176 atoms): 23 to 31 s each on one H200.", "r²SCAN force constants by finite differences, in our DFT code (176 atoms): 497 s on 8 vCPUs (AMD EPYC).", "the molecule H₂ in each method, in our DFT code (2 atoms): 136 s on one H200.", "single points in r²SCAN, HSE06, DD-PBE0, HISS, with the search for lower states, in our DFT code (174 atoms): 149 s on one H200.", "single points in HSE06, with the search for lower states, in our DFT code (174 atoms): 43 s on one H200."]}